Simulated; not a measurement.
{"formula": "GdCrTeO6", "space_group": "P-31c", "property": "phonon spectrum", "method": {"name": "harmonic phonons by finite displacements in r²SCAN+U", "program": "The DFT code for the forces and phonopy 4.13 for the interpolation, with our own scripts for the force constants and sums", "known_error": "In our tests of r²SCAN on magnetic insulators, mostly with a U, the highest optical frequency at Γ, without any longitudinal shift, was typically 1% from the measured one and at worst 35% (17 crystals), and the entropy, which lacks the spins' part, up to 22% too low (4)."}, "notes": ["The force constants are from frozen waves at 6 distinct wavevectors, on a superlattice that is at least 10 Å across.", "Its magnetic state has less symmetry than its space group, as has any distortion that comes with it, which can split modes, and where it makes two kinds of one named point, the softer is listed.", "The LO–TO splitting is from Born charges and ε∞ found by perturbation theory with PBEsol+U, on the crystal as relaxed in PBEsol+U, with a U of 2.8 eV on Cr, so the longitudinal modes and the highest frequency are less sure than the rest.", "The sums over the modes are given whether or not the crystal survives to each temperature, and leave out anharmonicity, thermal expansion and the spins' part.", "An instability between the calculated wavevectors could be missed, as could a weak one to a uniform strain.", "The Debye temperature is that of a Debye spectrum with the same mean frequency, and can lie far from the usual one, which rests on the sound waves.", "The dispersion's lines are in the reciprocal axes of the conventional cell, and run from Γ up to the wave that doubles the primitive cell. A point with * is interpolated, which is least sure for the lowest branches, and can make a real mode imaginary. At ζ = 0 the longitudinal modes have their shift for that direction. The moments make some equivalent directions unlike. Each line is only one of those, and its indices don't say which.", "The values leave out spin–orbit coupling.", "The remaining notes are on the crystal's structure and ground state.", "In our tests on oxides, the gap in r²SCAN with a U missed measured ones by 0.5 eV on average, and was about as often too wide as too narrow.", "r²SCAN+U can choose the wrong magnetic order, or give one to a crystal that really has none."], "caution": "The crystal's structure or ground state is in some doubt; see the notes after the results.", "values": {"has_imaginary_modes": false, "highest_frequency_cm-1": 738, "optical_frequencies_at_gamma_cm-1": [102, 102, 103, 103, 135, 136, 140, 141, 177, 215, 217, 219, 219, 255, 255, 281, 317, 330, 330, 339, 346, 346, 370, 375, 375, 381, 382, 468, 468, 482, 482, 499, 500, 506, 507, 527, 549, 575, 575, 588, 592, 599, 599, 606, 659, 659, 674, 674, 709, 714, 738], "frequencies_at_zone_boundary_cm-1": {"M": [51, 81, 94, 105, 110, 113, 118, 123, 146, 146, 167, 180, 201, 208, 249, 253, 259, 262, 298, 298, 303, 306, 309, 320, 323, 327, 380, 385, 386, 394, 487, 492, 492, 494, 500, 508, 515, 521, 527, 533, 588, 597, 613, 615, 622, 623, 633, 636, 659, 660, 702, 704, 714, 719], "A": [58, 58, 58, 58, 88, 88, 128, 128, 128, 128, 186, 186, 220, 220, 237, 237, 237, 237, 300, 300, 339, 339, 339, 339, 360, 360, 378, 378, 378, 378, 474, 474, 474, 474, 504, 504, 504, 504, 551, 551, 586, 586, 586, 586, 590, 590, 668, 668, 668, 668, 711, 711, 737, 737], "L": [83, 83, 94, 94, 105, 105, 118, 118, 147, 147, 173, 173, 204, 204, 247, 247, 267, 268, 300, 300, 302, 302, 312, 312, 326, 326, 384, 384, 390, 390, 490, 490, 493, 493, 504, 504, 519, 519, 529, 530, 595, 595, 611, 612, 623, 624, 626, 626, 666, 666, 702, 702, 716, 716]}, "dispersion_cm-1": {"(ζ, 0, 0)": {"ζ = 0": [0, 0, 0, 102, 103, 103, 103, 136, 140, 141, 160, 177, 215, 217, 219, 221, 255, 255, 281, 317, 330, 339, 346, 346, 346, 370, 375, 375, 381, 382, 468, 482, 482, 491, 500, 506, 507, 527, 549, 556, 575, 588, 592, 599, 599, 606, 617, 659, 674, 674, 709, 712, 714, 738], "ζ = 1/4*": [53, 70, 78, 102, 109, 111, 124, 125, 136, 144, 159, 178, 195, 203, 230, 238, 255, 257, 287, 309, 318, 330, 336, 338, 339, 349, 376, 378, 384, 385, 478, 487, 488, 495, 500, 504, 516, 521, 536, 544, 589, 591, 603, 607, 610, 610, 625, 647, 668, 670, 705, 707, 717, 723], "ζ = 1/2": [51, 81, 94, 105, 110, 113, 118, 123, 146, 146, 167, 180, 201, 208, 249, 253, 259, 262, 298, 298, 303, 306, 309, 320, 323, 327, 380, 385, 386, 394, 487, 492, 492, 494, 500, 508, 515, 521, 527, 533, 588, 597, 613, 615, 622, 623, 633, 636, 659, 660, 702, 704, 714, 719]}, "(ζ, ζ, 0)": {"ζ = 0": [0, 0, 0, 102, 103, 103, 103, 136, 140, 141, 160, 177, 215, 217, 219, 221, 255, 255, 281, 317, 330, 339, 346, 346, 346, 370, 375, 375, 381, 382, 468, 482, 482, 491, 500, 506, 507, 527, 549, 556, 575, 588, 592, 599, 599, 606, 617, 659, 674, 674, 709, 712, 714, 738], "ζ = 1/3*": [88, 88, 99, 99, 113, 126, 129, 129, 150, 152, 152, 158, 218, 218, 220, 230, 269, 270, 279, 280, 308, 308, 334, 340, 340, 344, 356, 356, 389, 397, 486, 487, 487, 491, 507, 509, 509, 519, 531, 532, 602, 609, 609, 613, 613, 621, 628, 628, 666, 666, 703, 703, 714, 714], "ζ = 1/2": [51, 81, 94, 105, 110, 113, 118, 123, 146, 146, 167, 180, 201, 208, 249, 253, 259, 262, 298, 298, 303, 306, 309, 320, 323, 327, 380, 385, 386, 394, 487, 492, 492, 494, 500, 508, 515, 521, 527, 533, 588, 597, 613, 615, 622, 623, 633, 636, 659, 660, 702, 704, 714, 719]}, "(0, 0, ζ)": {"ζ = 0": [0, 0, 0, 102, 102, 103, 103, 135, 136, 140, 177, 179, 215, 219, 219, 223, 255, 255, 298, 317, 330, 330, 339, 346, 346, 370, 375, 375, 381, 382, 468, 468, 482, 482, 499, 500, 506, 507, 549, 553, 575, 575, 588, 592, 599, 599, 659, 659, 674, 674, 709, 714, 724, 738], "ζ = 1/4*": [30, 30, 47, 82, 82, 117, 118, 123, 133, 134, 182, 184, 217, 222, 224, 225, 250, 250, 298, 309, 333, 333, 344, 344, 348, 368, 376, 376, 380, 381, 470, 470, 479, 479, 501, 502, 506, 507, 550, 552, 578, 578, 588, 592, 595, 595, 662, 662, 672, 672, 710, 713, 729, 738], "ζ = 1/2": [58, 58, 58, 58, 88, 88, 128, 128, 128, 128, 186, 186, 220, 220, 237, 237, 237, 237, 300, 300, 339, 339, 339, 339, 360, 360, 378, 378, 378, 378, 474, 474, 474, 474, 504, 504, 504, 504, 551, 551, 586, 586, 586, 586, 590, 590, 668, 668, 668, 668, 711, 711, 737, 737]}}, "density_of_states": {"bin_width_cm-1": 40, "percent_of_modes": [0, 3, 8, 7, 5, 4, 5, 7, 8, 7, 0, 1, 13, 5, 4, 9, 5, 6, 2]}, "mean_frequency_cm-1": 390, "mean_frequency_by_element_cm-1": {"Gd": 121, "Cr": 330, "Te": 261, "O": 466}, "debye_temperature_of_the_mean_frequency_K": 748, "widest_gap_cm-1": 66, "branch_groups": [{"branches": 30, "range_cm-1": [0, 402], "kinetic_energy_percent": {"O": 48, "Gd": 20, "Te": 17, "Cr": 15}}, {"branches": 10, "range_cm-1": [468, 556], "kinetic_energy_percent": {"O": 87, "Cr": 11}}, {"branches": 10, "range_cm-1": [575, 674], "kinetic_energy_percent": {"O": 93}}, {"branches": 4, "range_cm-1": [683, 738], "kinetic_energy_percent": {"O": 94}}], "zero_point_energy_meV_per_atom": 72.5, "vibrational_free_energy_meV_per_atom": {"50 K": 72, "100 K": 71, "200 K": 63, "298 K": 48, "600 K": -32, "1000 K": -193}, "vibrational_entropy_J_per_K_mol_atoms": {"50 K": 1.1, "100 K": 4.3, "200 K": 11.3, "298 K": 17.7, "600 K": 32.3, "1000 K": 44.4}, "isochoric_heat_capacity_J_per_K_mol_atoms": {"50 K": 2.6, "100 K": 6.8, "200 K": 13.9, "298 K": 18.2, "600 K": 22.8, "1000 K": 24.1}, "isochoric_specific_heat_at_298_K_J_per_g_K": 0.379, "mean_on_site_force_constant_N_per_m": {"Gd": 171, "Cr": 397, "Te": 747, "O": 234}, "rms_displacement_along_one_axis_at_298_K_Å": {"Gd": 0.069, "Cr": 0.06, "Te": 0.055, "O": 0.078}, "rms_displacement_along_one_axis_at_0_K_Å": {"Gd": 0.032, "Cr": 0.036, "Te": 0.028, "O": 0.054}, "rms_displacement_by_axis_at_298_K_Å": {"Gd": {"c": 0.061, "perpendicular to c": 0.073}, "Cr": {"c": 0.069, "perpendicular to c": 0.055}, "Te": {"c": 0.061, "perpendicular to c": 0.052}, "O": {"c": 0.081, "perpendicular to c": 0.076}}}, "structure": {"cell": {"a": 5.137, "c": 9.899}, "sites": [["Gd", "2b", 0, 0, 0], ["Cr", "2c", "1/3", "2/3", 0.25], ["Te", "2d", "2/3", "1/3", 0.25], ["O", "12i", 0.0089, 0.3684, 0.6418]], "relaxed_in": "r²SCAN+U (U = 1 eV on Cr)", "starting_structure": "a calculated one from the Materials Project"}, "ground_state": {"method": "r²SCAN+U", "program": "dft", "energy_above_hull_meV_per_atom": 0, "magnetic_order": "antiferromagnetic"}, "notes_on_the_results": {"notes": ["The optical frequencies at Γ are without the shift of the longitudinal modes, which takes none above the highest.", "The zone's boundary is listed only where a wave doubles the cell. The softest mode there has 63% of its kinetic energy on Gd, 19% on Te and 12% on O, and moves the atoms mostly perpendicular to c. Gd moves furthest.", "The forces are those of its calculated antiferromagnetic order at 0 K.", "The remaining notes are on the crystal's structure and ground state.", "Learned potentials relaxed some other structures of this formula and put them higher, and DFT didn't calculate them, so one may still be lower."]}, "run_times": {"this_property": ["r²SCAN+U single point, 134 runs (spin-polarised): from 28 s (36 atoms, 32 k-points) to 1.8 min (72 atoms, 16 k-points) on 16 vCPUs (AMD EPYC), summing to 2.6 h.", "PBEsol+U single point (36 atoms, 24 k-points, spin-polarised): 40 s on 4 vCPUs (AMD EPYC).", "PBEsol+U single point (36 atoms, 90 k-points, spin-polarised): 20 s on 16 vCPUs (AMD EPYC).", "PBEsol+U relaxation (36 atoms, 24 k-points, spin-polarised, 5 steps): 16 s on 16 vCPUs (AMD EPYC).", "PBEsol+U single point with band energies, 2 runs (36 atoms, 90 k-points, spin-polarised): 32 s (bands at 11 k-points) and 43 s (bands at 48 k-points) on 16 vCPUs (AMD EPYC).", "PBEsol+U DFPT permittivity and Born charges with their ground state (36 atoms, 45 k-points, further k-points of its own for the field's response, spin-polarised): 2.0 min on 16 vCPUs (AMD EPYC).", "phonopy, phonon spectrum and thermal properties from given force constants (18 atoms): 12 s on 4 vCPUs (AMD EPYC).", "phonopy, phonon density of states from given force constants (18 atoms): 6 s on 4 vCPUs (AMD EPYC).", "phonopy, phonon dispersion from given force constants (18 atoms): 2 s on 4 vCPUs (AMD EPYC).", "Together these used 43 vCPU-hours."]}}